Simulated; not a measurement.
{"formula": "YCuZnGe2", "space_group": "I-4m2", "property": "Bader charges", "method": {"name": "r²SCAN, with Bader's analysis of the density", "program": "our DFT code", "known_error": "In our tests on over 100 crystals, our DFT code's and VASP's mean charges of an element differed by 0.01 e in the median, and by about 0.3 e at most, in perchlorates, where our DFT code's match a calculation with all the electrons."}, "notes": ["A Bader charge is not an oxidation state: in a salt it's usually smaller, and in an alloy it also counts how the atoms share the space.", "Our own script averages the atoms' charges, and gives any maximum of the density on a bond between two like atoms of a non-metal or metalloid to those atoms.", "Electrons between the atoms, as in an electride, count as an atom's unless the density has a maximum there."], "values": {"mean_charges_e": {"Y": 1.67, "Cu": -0.15, "Zn": 0.16, "Ge": -0.84}, "mean_basin_volumes_Å3": {"Y": 16.3, "Cu": 14.8, "Zn": 14.3, "Ge": 21.1}}, "structure": {"cell": {"a": 4.059, "c": 10.62}, "sites": [["Y", "2a", 0, 0, 0], ["Cu", "2c", 0, 0.5, 0.25], ["Zn", "2d", 0, 0.5, 0.75], ["Ge", "4e", 0, 0, 0.3839]], "relaxed_in": "r²SCAN", "starting_structure": "a calculated one from the Alexandria database"}, "ground_state": {"method": "r²SCAN", "program": "our DFT code", "energy_above_hull_meV_per_atom": 68, "magnetic_order": "none"}, "run_times": {"this_property": ["Our DFT code, r²SCAN single point with Bader charges (5 atoms, 972 k-points): 11 s on 4 vCPUs (AMD EPYC)."]}}